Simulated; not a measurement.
{"formula": "Ba2Sc2O5", "space_group": "Pbam", "property": "lattice thermal conductivity", "of": {"temperature_K": 600}, "method": {"name": "the phonons' Boltzmann equation with three-phonon, four-phonon and isotope scattering, and wave-like tunnelling between branches, on forces from r²SCAN", "program": "The DFT code, phono3py 4.13 and FourPhonon 1.3, with our own scripts for the force constants", "known_error": "In our test of r²SCAN near 300 K on 7 crystals with such strongly damped phonons, it was typically a factor of 1.4 from the measured value, and mostly too low."}, "notes": ["The crystal is taken as perfectly ordered, and any mixing of its elements on one kind of site, as in a solid solution, would usually lower the conductivity, and greatly if their masses differ widely.", "The conductivity is a mean over directions, for the perfect lattice as it is at 0 K, whether or not that survives to this temperature.", "The force constants were fitted to the forces in 78 randomly displaced supercells, with Born charges found by perturbation theory with r²SCAN.", "The strongest bonds set the cubic forces' share, which says little of a loosely held atom.", "The carriers' medians are weighted by the heat that each mode carries, and that of the free path needn't be the product of the other two. These medians follow whichever modes still carry the heat, so more scattering can raise them.", "Branches are counted from the lowest at each wavevector.", "The phonons' mesh has 585 wavevectors, and a listed mode's share of the heat is that of all its equivalent wavevectors together. The modes nearest Γ also stand for the longer waves that the mesh misses, so their shares, and those of the lowest frequencies, depend on the mesh.", "Tunnelling between branches is in the conductivity, and is left out of the shares of the heat and of the medians.", "The grains' walls are taken to scatter every phonon. The values by axis within one grain have the bulk crystal's tunnelling.", "Wavevectors q are in the reciprocal axes of the conventional cell.", "The remaining notes are on the crystal's structure and ground state.", "The gap in r²SCAN is typically 20 to 30% too narrow, by our tests."], "caution": "Some of these results are doubtful; see the notes after them.", "values": {"conductivity_W_per_m_K": 2.4, "conductivity_by_axis_W_per_m_K": {"a": 2.7, "b": 2.2, "c": 2.3}, "isotopically_pure_conductivity_W_per_m_K": 2.4, "conductivity_in_100_nm_grains_W_per_m_K": 2.0, "conductivity_by_axis_within_one_100_nm_grain_W_per_m_K": {"a": 2.3, "b": 1.9, "c": 1.9}, "frequency_below_which_heat_is_carried_in_100_nm_grains_cm-1": {"50%": 74, "90%": 365}, "percent_of_heat_by_the_lowest_three_branches_in_100_nm_grains": 51, "lattice_thermal_diffusivity_mm2_per_s": 0.95, "isochoric_heat_capacity_MJ_per_m3_K": 2.52, "heat_carriers": {"median_free_path_nm": 11, "median_speed_km_per_s": 2.8, "median_lifetime_ps": 3.6, "percent_of_heat_capacity_that_carries_half_the_heat": 0.81}, "frequency_below_which_heat_is_carried_cm-1": {"50%": 60, "90%": 343}, "percent_of_heat_by_frequency_cm-1": {"0 to 50": 41, "50 to 100": 28, "100 to 150": 4, "150 to 200": 4, "200 to 250": 5, "250 to 300": 5, "300 to 350": 5, "350 to 400": 3, "400 to 450": 2, "over 450": 5}, "percent_of_heat_by_branch": {"1": 20, "2": 20, "3": 19, "4": 3, "5": 4, "6": 1, "7 to 54": 33}, "modes_that_carry_the_most_heat": [{"branch": 3, "at": "q = (1/9, 0, 0)", "equivalent_wavevectors": 2, "frequency_cm-1": 36, "speed_km_per_s": 5.5, "lifetime_ps": 20, "percent_of_heat": 3.3}, {"branch": 3, "at": "q = (0, 1/5, 1/13)", "equivalent_wavevectors": 4, "frequency_cm-1": 50, "speed_km_per_s": 5.6, "lifetime_ps": 9.4, "percent_of_heat": 2.6}, {"branch": 3, "at": "q = (1/9, 1/5, 0)", "equivalent_wavevectors": 4, "frequency_cm-1": 47, "speed_km_per_s": 5.1, "lifetime_ps": 10, "percent_of_heat": 2.4}, {"branch": 3, "at": "q = (0, 1/5, 0)", "equivalent_wavevectors": 2, "frequency_cm-1": 31, "speed_km_per_s": 5.3, "lifetime_ps": 18, "percent_of_heat": 2.3}, {"branch": 3, "at": "q = (0, 0, 1/13)", "equivalent_wavevectors": 2, "frequency_cm-1": 35, "speed_km_per_s": 5.2, "lifetime_ps": 14, "percent_of_heat": 2.1}, {"branch": 2, "at": "q = (1/9, 1/5, 1/13)", "equivalent_wavevectors": 8, "frequency_cm-1": 36, "speed_km_per_s": 3.2, "lifetime_ps": 12, "percent_of_heat": 2.0}, {"branch": 2, "at": "q = (0, 0, 1/13)", "equivalent_wavevectors": 2, "frequency_cm-1": 22, "speed_km_per_s": 3.4, "lifetime_ps": 28, "percent_of_heat": 1.9}, {"branch": 2, "at": "q = (0, 1/5, 0)", "equivalent_wavevectors": 2, "frequency_cm-1": 20, "speed_km_per_s": 3.4, "lifetime_ps": 33, "percent_of_heat": 1.8}], "heat_capacity_weighted_anharmonic_linewidth_percent_of_frequency": 5.5, "cubic_forces_at_classical_thermal_displacements_percent_of_harmonic": 22, "four_phonon_percent_of_heat_carrying_phonons_scattering": 10, "tunnelling_percent_of_conductivity": 26}, "structure": {"cell": {"a": 5.967, "b": 11.808, "c": 3.996}, "sites": [["Ba", "4g", 0.2344, 0.1264, 0], ["Sc", "4h", 0.2364, 0.8674, 0.5], ["O", "2b", 0, 0, 0.5], ["O", "4g", 0.1928, 0.4013, 0], ["O", "4h", 0.0202, 0.742, 0.5]], "relaxed_in": "r²SCAN", "starting_structure": "a calculated one from the Materials Project"}, "ground_state": {"method": "r²SCAN", "program": "dft", "energy_above_hull_meV_per_atom": 18, "magnetic_order": "none"}, "notes_on_the_results": {"notes": ["The conductivity would be 9% higher without four-phonon scattering, and unchanged in the relaxation-time approximation.", "Our own correction for the longest sound waves, which phono3py's mesh samples poorly, gives 10% of the conductivity.", "Tunnelling isn't calculated again for the mean values without four-phonon scattering, with one isotope of each element and in grains, but is held at 0.63 W/(m K).", "By the fitted force constants, the lowest optical mode at Γ is 72 cm⁻¹, moving the atoms mostly along a, with 83% of its kinetic energy on Ba and 11% on Sc; and the lowest mode of the waves that double the cell, at q = (0, 1/2, 0), is 45 cm⁻¹, moving the atoms mostly along a, with 70% of its kinetic energy on Ba, 17% on Sc and 13% on O.", "At 600 K its phonons are strongly damped. Heat then also shifts their frequencies, which is left out, and can change the value by a third or more.", "A separate calculation of its harmonic spectrum, by frozen waves, found no imaginary mode at its own wavevectors."]}, "run_times": {"this_property": ["Drawing of randomly displaced supercells: 1 s on 4 vCPUs (AMD EPYC).", "r²SCAN single point, 48 runs: from 7 s (90 atoms, 2 k-points) to 20 s (90 atoms, 6 k-points) on 16 vCPUs, summing to 8.5 min.", "r²SCAN single point, 34 runs: from 12 s (54 atoms, 2 k-points) to 34 s (72 atoms, 3 k-points) on 4 vCPUs (AMD EPYC), summing to 13 min.", "r²SCAN DFPT permittivity and Born charges with their ground state (18 atoms, 32 k-points, further k-points of its own for the field's response): 17 s on 16 vCPUs (AMD EPYC).", "phono3py and FourPhonon, phonon Boltzmann transport with three-phonon scattering and randomly sampled four-phonon processes, after a fit of force constants to given forces (18 atoms, 585 three-phonon q-points): 5.5 min on 16 vCPUs (AMD EPYC).", "Together these used 4.7 vCPU-hours."]}}